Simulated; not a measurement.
{"formula": "SrMg3SiN4", "space_group": "I4_1/a", "property": "relaxed structure and ground state", "method": {"name": "PBE", "program": "VASP 6.6.1", "in_general": "The crystal is relaxed with density functional theory in VASP, a plane-wave PAW code, using PBE, a GGA functional, with spin. DFT starts from a learned potential's guess (PET-MAD or PET-OMat) where that lies near the starting structure, and from the starting structure too where the guess goes far. A few collinear magnetic orders are tried wherever a moment survives, and the relaxation keeps the starting symmetry unless such an order lowers it. All this is at 0 K, for perfectly ordered crystals, without zero-point energy, spin–orbit coupling, a Hubbard U or long-range dispersion forces. VASP gives the energies, forces and stresses, and our own optimiser moves the atoms and the cell, with the stress corrected for the finite cutoff."}, "structure": {"origin_choice": 2, "cell": {"a": 11.619, "c": 13.639}, "sites": [["Sr", "16f", 0.2393, 0.0119, 0.3259], ["Mg", "16f", 0.0032, 0.3898, 0.8207], ["Mg", "16f", 0.0212, 0.4099, 0.5601], ["Mg", "16f", 0.0262, 0.4038, 0.0619], ["Si", "16f", 0.0358, 0.4273, 0.3062], ["N", "16f", 0.044, 0.0959, 0.4166], ["N", "16f", 0.0532, 0.0766, 0.2], ["N", "16f", 0.0805, 0.0749, 0.6855], ["N", "16f", 0.094, 0.0859, 0.9488]], "relaxed_in": "PBE", "starting_structure": "a measured one from the Crystallography Open Database", "before_relaxation": {"space_group": "I4_1/a", "origin_choice": 2, "cell": {"a": 11.495, "c": 13.512}, "sites": [["Sr", "16f", 0.2409, 0.0068, 0.3196], ["Mg", "16f", 0.0063, 0.3931, 0.8193], ["Mg", "16f", 0.0213, 0.4104, 0.5607], ["Mg", "16f", 0.0249, 0.4056, 0.0623], ["Si", "16f", 0.0331, 0.4247, 0.3075], ["N", "16f", 0.0473, 0.0947, 0.4196], ["N", "16f", 0.0554, 0.0783, 0.1985], ["N", "16f", 0.0786, 0.0765, 0.6862], ["N", "16f", 0.0904, 0.0852, 0.9469]]}}, "values": {"volume_Å3_per_atom": 12.79, "density_g_per_cm3": 3.53, "formation_energy_eV_per_atom": -0.968, "band_gap_eV": 2.43, "least_direct_gap_eV": 2.74, "magnetic_order": "none"}, "measured": ["Measured at an unlisted temperature: a = 11.495 Å and c = 13.512 Å (Schmiechen et al., Chemistry of Materials, 2014; COD 4001936). The relaxed volume is 3.1% larger. In the measured cell, the relaxed fractional coordinates put every atom within 0.11 Å of its measured place."], "notes_on_the_results": {"notes": ["Relaxed SrMg₃SiN₄: space group I4_1/a, 72 atoms in the primitive cell, 12.79 Å³ per atom, 3.53 g/cm³", "Neighbours: Sr has 8 N (7 at 2.66 to 3.01 and 1 at 3.48 Å), 7 Mg at 3.20 to 3.42 Å, 3 Si (1 at 3.23, 1 at 3.25 and 1 at 3.29 Å) and 2 Sr at 3.42 Å [2 more N at 3.74 to 3.77 Å]. Mg1 has 5 N (4 at 2.08 to 2.26 and 1 at 2.82 Å) and 1 Si at 2.78 Å. Mg2 has 4 N at 2.01 to 2.20 Å [MgN₄, with angles of 82 to 124°]. Mg3 has 4 N at 2.08 to 2.26 Å [MgN₄, with angles of 96 to 122°]. Si has 4 N (2 at 1.78, 1 at 1.79 and 1 at 1.80 Å) [SiN₄ tetrahedron, angles 104 to 116°]. N1 has 1 Si at 1.79 Å, 4 Mg (3 at 2.08 to 2.20 and 1 at 2.82 Å) and 2 Sr at 2.76 and 3.48 Å. N2, N3 and N4 have 1 Si at 1.78 to 1.80 Å, 3 Mg at 2.01 to 2.26 Å and 2 Sr at 2.66 to 3.01 Å. The shortest Mg–Mg distance is 2.71 Å and Mg–Si 2.71 Å.", "Formation energy: −0.968 eV per atom, from fcc Sr (space group Fm-3m), hcp Mg (space group P6_3/mmc), Si (space group Fd-3m) and N₂ molecules.", "Magnetism: no moments survive from a start with parallel spins.", "Band gap (PBE): 2.43 eV, indirect, from a point near k = (0, 0, 0.83) to Γ. The least direct gap is 2.74 eV, at Γ. Here k is in the reciprocal axes of the conventional cell."]}, "run_times": {"this_calculation": ["The learned potential PET-MAD, first guess at the structure, which DFT may not use (72 atoms): 14 s on 4 vCPUs (AMD EPYC).", "VASP, PBE single point, 2 runs (72 atoms): 7.7 min (2×2×2 k-mesh, spin-polarised, light settings) and 8.9 min (3×3×3 k-mesh) on 32 vCPUs (AMD EPYC).", "The learned potential PET-OMat, finite-difference Hessian to precondition DFT's relaxation (72 atoms): 14 s on 4 vCPUs (Intel Xeon).", "VASP, PBE relaxation (72 atoms, 2×2×2 k-mesh, 4 steps): 36 min on 32 vCPUs (AMD EPYC).", "VASP, PBE single point with band energies (72 atoms, 16 k-points, bands at 36 k-points): 46 min on 32 vCPUs (AMD EPYC).", "Together these used 53 vCPU-hours."]}}